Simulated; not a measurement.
{"series": "Al adatoms on Ru(0001), with a pseudomorphic cap beneath them", "what_changes": "the cap", "about": "These values are gathered from the members' own records, and the series may have further members that aren't given here. A pair of members is compared in the methods that have both. The methods disagree on it if two put it in opposite orders, each by more than any stated margin, and it's otherwise too close to tell if one is within that margin. Signs are counted likewise. A percentage is null where the mean size is within the margin. Agreement between methods doesn't show that they're right.", "quantities": [{"quantity": "barrier for hopping, in the easiest direction, in eV", "methods_and_checks": [{"for": ["none"], "about": "Plane-wave PAW in the DFT code. Sites and paths were searched on a learned potential that was corrected to each member's first method, and were converged in every semilocal one, while any hybrid's values are single points. A barrier for hopping is the highest saddle on the lowest route that was found from the adatom's lowest site to a copy of it, less that site's energy. On flat faces, mostly of metals, r²SCAN+rVV10's barriers have a median error of 26% against 87 measurements, which misses our mark of 20%."}, {"for": ["1 Al layer", "2 Al layers"], "about": "Plane-wave PAW in the DFT code. Sites and paths were searched on a learned potential that was corrected to each member's first method, and were converged in every semilocal one, while any hybrid's values are single points. A barrier for hopping is the highest saddle on the lowest route that was found from the adatom's lowest site to a copy of it, less that site's energy. On flat faces, mostly of metals, r²SCAN+rVV10's barriers have a median error of 26% against 87 measurements, which misses our mark of 20%. No strained, capped, alloyed or partly covered metal was among them."}], "members": [{"member": "none", "note": "Its own record lists a doubt.", "r²SCAN+rVV10": 0.199, "PBEsol": 0.18, "RPBE": 0.17}, {"member": "1 Al layer", "r²SCAN+rVV10": 0.23, "PBEsol": 0.211, "RPBE": 0.205}, {"member": "2 Al layers", "note": "Its own record lists a doubt.", "r²SCAN+rVV10": 0.097, "PBEsol": 0.077, "RPBE": 0.079}], "agreement": {"margin": 0.02, "all methods": {"on_each_member's_sign": {"agree": 3, "disagree": 0}, "on_each_pair's_order": {"agree": 3, "disagree": 0}}, "PBEsol against r²SCAN+rVV10": {"on_each_member's_sign": {"agree": 3, "disagree": 0}, "on_each_pair's_order": {"agree": 3, "disagree": 0}, "mean_difference": -0.0193, "mean_absolute_difference_as_percent_of_the_mean_size": 11.0, "mean_absolute_difference_in_changes_between_members_as_percent_of_their_mean_size": 0.8}, "RPBE against r²SCAN+rVV10": {"on_each_member's_sign": {"agree": 3, "disagree": 0}, "on_each_pair's_order": {"agree": 3, "disagree": 0}, "mean_difference": -0.024, "mean_absolute_difference_as_percent_of_the_mean_size": 13.7, "mean_absolute_difference_in_changes_between_members_as_percent_of_their_mean_size": 8.3}}}, {"quantity": "adsorption energy, in eV", "methods_and_checks": ["Plane-wave PAW in the DFT code. Sites and paths were searched on a learned potential that was corrected to each member's first method, and were converged in every semilocal one, while any hybrid's values are single points. An adsorption energy is from the clean slab and the free atom, and is negative where the atom binds. Against 26 measured adsorption energies of metal atoms, nearly all on metals, r²SCAN+rVV10's median error is 26% (0.53 eV; always guessing the measured median gives 15%), and it binds too strongly in 21. That misses our mark of 10%."], "members": [{"member": "none", "note": "Its own record lists a doubt.", "r²SCAN+rVV10": -4.505, "PBEsol": -4.5, "RPBE": -3.736}, {"member": "1 Al layer", "r²SCAN+rVV10": -2.736, "PBEsol": -2.841, "RPBE": -2.374}, {"member": "2 Al layers", "note": "Its own record lists a doubt.", "r²SCAN+rVV10": -2.717, "PBEsol": -2.799, "RPBE": -2.288}], "agreement": {"margin": 0.02, "all methods": {"on_each_member's_sign": {"agree": 3, "disagree": 0}, "on_each_pair's_order": {"agree": 2, "disagree": 0, "too_close_to_tell": 1}}, "PBEsol against r²SCAN+rVV10": {"on_each_member's_sign": {"agree": 3, "disagree": 0}, "on_each_pair's_order": {"agree": 2, "disagree": 0, "too_close_to_tell": 1}, "mean_difference": -0.0607, "mean_absolute_difference_as_percent_of_the_mean_size": 1.9, "mean_absolute_difference_in_changes_between_members_as_percent_of_their_mean_size": 6.2}, "RPBE against r²SCAN+rVV10": {"on_each_member's_sign": {"agree": 3, "disagree": 0}, "on_each_pair's_order": {"agree": 2, "disagree": 0, "too_close_to_tell": 1}, "mean_difference": 0.52, "mean_absolute_difference_as_percent_of_the_mean_size": 15.7, "mean_absolute_difference_in_changes_between_members_as_percent_of_their_mean_size": 22.8}}}]}